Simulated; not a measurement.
{"formula": "Sr2AlSbTe5", "space_group": "Cmc2_1", "property": "electronic permittivity and Born charges", "method": {"name": "HSE06 perturbation theory, with the ions held, on the structure from r²SCAN+rVV10", "program": "dft", "known_error": "In our tests of HSE06 on 19 crystals without moments, the electronic permittivity was typically 2% from the measured one, and at worst 35% too low."}, "notes": ["The structure's stability wasn't tested in HSE06.", "The values leave out spin–orbit coupling.", "The remaining notes are on the crystal's structure and ground state.", "The gap in r²SCAN+rVV10 is typically 20 to 30% too narrow, by our tests."], "caution": "Some of these results are doubtful; see the notes after them.", "structure": {"cell": {"a": 4.372, "b": 19.714, "c": 13.8}, "sites": [["Sr", "4a", 0, 0.1125, 0], ["Sr", "4a", 0, 0.1264, 0.3609], ["Al", "4a", 0, 0.4395, 0.2542], ["Sb", "4a", 0, 0.2086, 0.656], ["Te", "4a", 0, 0.0403, 0.646], ["Te", "4a", 0, 0.2843, 0.0069], ["Te", "4a", 0, 0.3129, 0.3184], ["Te", "4a", 0, 0.3545, 0.6786], ["Te", "4a", 0, 0.4952, 0.9157]], "relaxed_in": "r²SCAN+rVV10", "starting_structure": "a calculated one from the Alexandria database"}, "values": {"electronic_permittivity": null, "refractive_index": null, "principal_refractive_indices": null, "birefringence": null, "reflectance_below_the_gap": null, "electronic_polarisability_Å3_per_formula_unit": null, "electronic_permittivity_tensor": null, "born_charges_e": null}, "ground_state": {"method": "r²SCAN+rVV10", "program": "dft", "energy_above_hull_meV_per_atom": 20, "magnetic_order": "none"}, "notes_on_the_results": {"notes": ["Those differ slightly, which adds to the error of any difference between the runs, and can by itself fail a check.", "The numbers that follow are only as calculated, and are too unsure to count as results. The response to a field didn't converge with the k-points of our usual mesh, and a run on a finer one gave no result.", "Electronic permittivity ε∞, with the ions held: 10.26 along a, 8.14 along b and 8.29 along c, with a mean of 8.89. Well below the gap and above the vibrations, the mean gives a refractive index of 2.982, and the birefringence is 0.351.", "Born charges in e, as means over directions, with their range over an element's sites: Sr +2.86 to +2.90, Al +2.32, Sb +5.24, Te −3.43 to −2.14.", "Where the gap without exact exchange is narrow or closed, as it is here, HSE06's electronic permittivity can be far off."]}, "run_times": {"this_property": ["HSE06 single point (18 atoms, 10 k-points): 40 s on 16 vCPUs (Intel Xeon).", "HSE06 DFPT permittivity and Born charges with their ground state (18 atoms, 10 k-points): 20 min on 32 vCPUs (Intel Xeon).", "r²SCAN DFPT permittivity and Born charges with their ground state (18 atoms, 10 k-points): 3.1 min on 16 vCPUs (Intel Xeon).", "r²SCAN DFPT permittivity and Born charges with their ground state (18 atoms, 24 k-points, 162-point k-mesh for the density and further k-points of its own for the field's response): 4.6 min on 16 vCPUs (Intel Xeon).", "HSE06 DFPT permittivity and Born charges with their ground state, unfinished (18 atoms, 40 k-points): 10 h on 32 vCPUs (Intel Xeon).", "Together these used 333 vCPU-hours."]}}